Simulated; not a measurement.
{"formula": "Mn(AsF6)2", "space_group": "I-42d", "property": "lattice thermal conductivity", "of": {"temperature_K": 300}, "method": {"name": "the phonons' Boltzmann equation with three-phonon, four-phonon and isotope scattering but none by spins, and wave-like tunnelling between branches, on forces from r²SCAN+U", "program": "The DFT code, phono3py 4.13 and FourPhonon 1.3, with our own scripts for the force constants", "known_error": "In our tests near 300 K, some in PBEsol, crystals that were too anharmonic for this method or had imaginary modes came out at 0.3 to 4 times the measured value."}, "notes": ["The forces are those of the antiferromagnetic state that was calculated, at 0 K. Heat that the spins carry is left out, and so is their scattering of phonons. That scattering would lower the lattice's part, above all where the spins are disordered. In our test at 300 K, MnF₂, MnO and MnTe, and NiO and Fe₂O₃ with a U, came out at 0.7 to 1.4 times their measured conductivities, but Cr₂O₃ at 3.4 times.", "An element's sites are numbered in the order in which the structure lists them.", "Wavevectors q are in the reciprocal axes of the conventional cell.", "The remaining notes are on the crystal's structure and ground state.", "In our tests on five chlorides and bromides, the gap in r²SCAN with a U was up to 1.5 eV too narrow. We have tested no fluoride, whose gap may be several eV too narrow.", "r²SCAN+U can choose the wrong magnetic order, or give one to a crystal that really has none."], "caution": "Some of these results are doubtful; see the notes after them.", "values": {"conductivity_W_per_m_K": null}, "structure": {"cell": {"a": 7.496, "c": 15.316}, "sites": [["Mn", "4a", 0, 0, 0], ["As", "8c", 0, 0, 0.2185], ["F", "16e", 0.0405, 0.1514, 0.8672], ["F", "16e", 0.0445, 0.1605, 0.7068], ["F", "16e", 0.0634, 0.2287, 0.2158]], "relaxed_in": "r²SCAN+U (U = 1.7 eV on Mn)", "starting_structure": "a measured one from the Crystallography Open Database"}, "ground_state": {"method": "r²SCAN+U", "program": "dft", "energy_above_hull_meV_per_atom": 0, "magnetic_order": "antiferromagnetic", "kind_of_order_is_decided_in_this_method": false}, "notes_on_the_results": {"notes": ["The conductivity isn't settled, since at 300 K the calculated widths of its phonons are on average 16.7% of their frequencies, counting none as over 100%, and we trust this perturbation theory only up to 8%. Without four-phonon scattering, whose calculated rates are unsure once they are so high, the mean width would be 6.3%. The fitted force constants give no imaginary phonon.", "The solution itself came to 0.57 W/(m K), as a mean over directions. That and the figures below may be far off, and count as no values. In our tests, crystals that were too anharmonic mostly came out at 0.4 to 0.9 times their measured conductivities, but CuI at 4 times. The force constants were fitted to the forces in 48 randomly displaced supercells, with Born charges found by perturbation theory with PBEsol+U, on the crystal as relaxed in that, with a U of 3.9 eV on Mn.", "By direction, the solution came to 0.57 W/(m K) in the plane of a and b, and 0.57 along c.", "The heat capacity is 2.25 MJ/(m³ K). In displacements as large as classical thermal motion's, the cubic forces are 14% of the harmonic ones. The strongest bonds set that figure, which says little of a loosely held atom. Over all the modes, most of which carry little heat, the phonons' widths are on average 16.7% of their frequencies, and would be 6.3% without four-phonon scattering. Four-phonon collisions make 43% of the scattering of those that carry the heat.", "Half of the heat is carried by phonons below 36 cm⁻¹, and nine tenths below 415, in a spectrum that reaches 774 and whose widest gap runs from 429 to 525. Half is carried by free paths of over 0.78 nm, in modes that hold 1.7% of the heat capacity. Half is carried by phonons that are faster than 1.2 km/s, and half by those that live longer than 0.98 ps. These medians follow whichever modes still carry the heat, so more scattering can raise them.", "By frequency, in steps of 100 cm⁻¹ from zero, the shares of the heat are 61, 16, 2, 6, 6 and 5%, with 4% above 600. By branch, counted from the lowest at each wavevector, the first 6 carry 17, 18, 16, 1, 1 and 1%, and the other 84 together 44%.", "These are the 8 modes with the largest shares of the heat on this mesh of 150 wavevectors, each with its number of equivalent wavevectors, its frequency, speed and lifetime, and their joint share: branch 3 at q = (0, 0, 1/3), ×2, 26 cm⁻¹, 3.4 km/s, 4.6 ps, 8.4%; branch 2 at q = (1/5, 0, 0), ×4, 14 cm⁻¹, 1.6 km/s, 4.8 ps, 5.2%; branch 1 at q = (1/5, 0, 1/3), ×8, 12 cm⁻¹, 1.4 km/s, 2.9 ps, 3.6%; branch 3 at q = (1/5, 0, 0), ×4, 27 cm⁻¹, 2.1 km/s, 1.8 ps, 3.6%; branch 2 at q = (0, 0, 1/3), ×2, 12 cm⁻¹, 1.5 km/s, 9.3 ps, 3.5%; branch 1 at q = (0, 0, 1/3), ×2, 12 cm⁻¹, 1.5 km/s, 9.3 ps, 3.5%; branch 2 at q = (1/5, 0, 1/3), ×8, 23 cm⁻¹, 1.6 km/s, 1.1 ps, 2.1%; branch 1 at q = (1/5, 0, 0), ×4, 5 cm⁻¹, 0.69 km/s, 9.8 ps, 2.1%. The modes nearest Γ also stand for the longer waves that the mesh misses, so their shares, and those of the lowest frequencies, depend on the mesh. The four-phonon rates are sampled at random, so the lifetime and share of a mode that is scattered mostly that way can be far off.", "It would be 25% higher without four-phonon scattering, the same with one isotope of each element, and the same by relaxation times. Tunnelling between modes gives 79% of it, or 0.45 W/(m K), which is left out of the shares of the heat above. Our own correction for the longest sound waves, which phono3py's mesh samples poorly, gives 3% of the conductivity. In grains of 100 nm, whose walls scatter every phonon, it is 0.57 W/(m K), or 100% as much. Of the heat in those grains, tunnelling aside, half is carried below 37 cm⁻¹ and nine tenths below 417, and the lowest three branches carry 50%. Tunnelling isn't calculated again for the mean values without four-phonon scattering, with one isotope of each element and in grains, but is held at 0.45 W/(m K).", "By the fitted force constants, the lowest optical mode at Γ is 35 cm⁻¹, moving the atoms mostly perpendicular to c, with 75% of its kinetic energy on F (53% on F2 and 13% on F3) and 25% on As; and the lowest mode of the waves that double the cell, at q = (1/2, 0, 1/2), is 17 cm⁻¹, moving the atoms mostly perpendicular to c, with 54% of its kinetic energy on F (19% on F3 and 18% on F2), 29% on As and 17% on Mn. Under 40 cm⁻¹ the fit can be off by tens of cm⁻¹, and can hide a weak instability.", "At 300 K its phonons are strongly damped. Heat then also shifts their frequencies, which is left out, and can change the value by a third or more.", "In its harmonic spectrum, by frozen waves, a mode at Γ or on the zone's boundary is too soft, beside the calculation's noise, to be sure of its frequency or that it's real.", "The remaining notes are on the crystal's structure and ground state.", "The magnetic order is undecided, since the lowest states are too close to rank with confidence.", "The gap depends on the order: in r²SCAN+U and on the same k-points, another state, with a net moment of 5.0 μB per formula unit, has a gap that is 0.16 eV narrower."]}, "run_times": {"this_property": ["Drawing of randomly displaced supercells: 2 s on 4 vCPUs (AMD EPYC).", "r²SCAN+U single point, 52 runs (spin-polarised): from 20 s (90 atoms, 4 k-points) to 65 s (150 atoms, 4 k-points) on 16 vCPUs (AMD EPYC), summing to 33 min.", "PBEsol+U single point (30 atoms, 3×3×3 k-mesh, spin-polarised): 40 s on 4 vCPUs (AMD EPYC).", "PBEsol+U single point (30 atoms, 5×5×5 k-mesh, spin-polarised): 22 s on 16 vCPUs (AMD EPYC).", "PBEsol+U relaxation (30 atoms, 3×3×3 k-mesh, spin-polarised, 7 steps): 21 s on 16 vCPUs (AMD EPYC).", "PBEsol+U single point with band energies, 2 runs (30 atoms, 5×5×5 k-mesh, spin-polarised): 31 s (bands at 12 k-points) and 53 s (bands at 51 k-points) on 16 vCPUs (AMD EPYC).", "PBEsol+U DFPT permittivity and Born charges with their ground state (30 atoms, 3×3×3 k-mesh, spin-polarised): 3.0 min on 16 vCPUs (AMD EPYC).", "phono3py and FourPhonon, phonon Boltzmann transport with three-phonon scattering and randomly sampled four-phonon processes, after a fit of force constants to given forces (30 atoms, 150 three-phonon q-points): 2.9 min on 16 vCPUs (Intel Xeon).", "Together these used 11 vCPU-hours."]}}